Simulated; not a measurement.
{"formula": "Sc4HfRu5", "space_group": "P4/mmm", "property": "optical response and colour of a metal", "method": {"name": "r²SCAN", "program": "dft", "known_error": "In our tests on 21 metals, its reflectance near 633 nm missed the measured one by 4 percentage points in the median, but by 19 to 28 in copper, TiN and AuAl₂, and in an earlier test by 38 in VN."}, "notes": ["The spectrum is that of independent particles, without local fields or spin–orbit coupling. The free electrons' damping isn't calculated, but taken as 0.1 eV. The transitions between bands are smeared by 0.1 eV, and their lifetimes, which would smooth peaks and dips, are left out.", "A reflectance is a flat surface's at normal incidence, and the colour is that of its mirror reflection in daylight. They and ε are means over polarisations. The film is free-standing and has that mean ε, and the sunlight is AM1.5G. The sphere is far smaller than the wavelength, and a value for a range is a mean over photon energy. The dip is the lowest clear local minimum from 390 to 750 nm, and its place is only rough.", "The lowest plasmon is taken as the first energy at which ε₁ rises through zero with an ε₂ under 2, or under 5 if that zero is sharp. The strongest peak of energy loss can lie far higher. Over 8 eV ε₁ often grazes zero, so the plasmon can be many eV wide, and another zero could have counted. Its energy hasn't been tested against measurement."], "structure": {"cell": {"a": 3.201, "c": 15.998}, "sites": [["Sc", "2g", 0, 0, 0.2021], ["Sc", "2g", 0, 0, 0.4005], ["Hf", "1a", 0, 0, 0], ["Ru", "1d", 0.5, 0.5, 0.5], ["Ru", "2h", 0.5, 0.5, 0.0982], ["Ru", "2h", 0.5, 0.5, 0.2999]], "relaxed_in": "r²SCAN", "starting_structure": "a calculated one from the Alexandria database"}, "values": {"unscreened_plasma_energy_of_free_electrons_eV": 6.65, "least_unscreened_plasma_energy_over_polarisations_eV": 6.26, "polarisation_of_plasmon_and_onset": "none, as they are those of the mean ε", "lowest_plasmon_eV": 11.52, "interband_onset_eV": null, "reflectance_percent": {"450 nm": 40, "550 nm": 44, "633 nm": 38, "650 nm": 37}, "permittivity_at_633_nm": {"ε1": 6.2, "ε2": 11}, "dip_in_reflectance": {"wavelength_nm": 690, "reflectance_percent": 35}, "interband_ε2": {"0.5 eV": 34, "0.75 eV": 12, "1 eV": 4.4, "1.25 eV": 2.7, "1.5 eV": 6.8, "2 eV": 11, "3 eV": 13, "5 eV": 13}, "colour_CIELAB": {"L*": 71, "a*": -5, "b*": 2, "C*": 5}, "sunlight_absorbed_by_an_opaque_piece_percent": 42, "daylight_through_a_10_nm_film_percent": 31, "width_of_hyperbolic_range_eV": 0.0, "absorption_of_a_small_sphere_in_water_um2_per_um3": {"400 to 700 nm": 13, "700 to 1350 nm": 10}, "mean_interband_ε2_from_800_to_2500_nm": 9.5}, "ground_state": {"method": "r²SCAN", "program": "dft", "energy_above_hull_meV_per_atom": 4, "magnetic_order": "none"}, "notes_on_the_results": {"notes": ["The free electrons' plasma energy is 6.65 eV (6.8 across c and 6.3 along c). The mean ε₁ first rises through zero at 1.67 eV, but with an ε₂ of 9.1 that is too damped to count as a plasmon. The lowest zero that is sharp, or has little loss, is the plasmon at 11.52 eV.", "Up to 8 eV, the mean ε₂ of the transitions between bands has a local peak of 22 at 4.0 eV. It is already over 1 at 0.3 eV, the lowest energy that is looked at, so no onset is given. A clear window, in which it stays under 1 just above the plasmon, is looked for only where the plasmon lies under 5 eV.", "At 633 nm, depending on the polarisation, it reflects 39% across c and 36% along c, a contrast of 3 points.", "Between 0.5 and 5 eV, a small sphere of it in water absorbs with its most prominent peak at 1.42 eV, where its cross-section for each volume is 22 μm² per μm³ and ε is −4.0 + 6.0i for the polarisation that absorbs most. By 5 eV that cross-section has risen further, to 38. The sphere's plasmon needs ε₁ near −3.5 and a small ε₂.", "From 1.61 eV to 1.70 eV, ε₁ is negative for one polarisation and positive for another, and that is the widest of several such stretches. But to count as hyperbolic it has to be larger in size than ε₂ in both, and no such range is 0.05 eV wide. Within that stretch it comes nearest at 1.69 eV, where ε is 0.79 + 10i across c and −0.50 + 6.7i along c."]}, "run_times": {"this_property": ["r²SCAN single point with independent-particle optics (10 atoms, 392 k-points, 177 bands, k·p interpolation between the k-points): 2.3 min on 4 vCPUs (AMD EPYC)."]}}